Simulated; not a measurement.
{"formula": "LaCo2Al5", "space_group": "Immm", "property": "plasma frequency and Fermi velocity", "method": {"name": "r²SCAN", "program": "The DFT code and BoltzTraP2 26.3.1", "known_error": "In our tests on 28 metals, its plasma frequencies missed the measured ones by 13% in the median and were mostly too high, most of all in the magnets Fe and FeSn, at 1.7 and 2.6 times the measured."}, "notes": ["BoltzTraP2 interpolated the bands from 1926 irreducible k-points. The sums over the Fermi surface are at 300 K, without spin–orbit coupling. The plasma frequency is Drude's, unscreened. All electrons are taken to have one mean free path λ, which isn't calculated. Correlations that make electrons heavier are left out.", "The remaining notes are on the crystal's structure and ground state.", "r²SCAN puts the magnetic metals Cr, Fe and Co too low in energy beside many of their compounds, so one that has been made can seem unstable, most of all where that element is among its competing phases."], "structure": {"cell": {"a": 3.988, "b": 7.027, "c": 9.651}, "sites": [["La", "2a", 0, 0, 0], ["Co", "4j", 0.5, 0, 0.2654], ["Al", "2d", 0.5, 0, 0.5], ["Al", "8l", 0, 0.1882, 0.3351]], "relaxed_in": "r²SCAN", "starting_structure": "a calculated one from the Alexandria database"}, "values": {"plasma_frequency_eV": 4.12, "rms_fermi_velocity_1e5_m_per_s": 4.56, "resistivity_times_mean_free_path_1e-16_ohm_m2": 13.9, "lowest_plasma_frequency_eV": 3.15, "highest_plasma_frequency_eV": 4.87, "resistivity_times_mean_free_path_along_best_axis_1e-16_ohm_m2": 10.0, "resistivity_times_mean_free_path_along_worst_axis_1e-16_ohm_m2": 22.6}, "ground_state": {"method": "r²SCAN", "program": "dft", "energy_above_hull_meV_per_atom": 40, "magnetic_order": "none"}, "notes_on_the_results": {"notes": ["The plasma frequency is 4.87 eV along a, 4.16 along c and 3.15 along b, with a root mean square of 4.12. On their own k-mesh, these sums have 0.53 states per eV and atom at the Fermi level.", "The resistivity times λ is 10.0 × 10⁻¹⁶ Ω m² along a, 13.9 along c and 22.6 along b, with a harmonic mean of 13.9."]}, "run_times": {"this_property": ["r²SCAN single point with band energies (8 atoms, 320 k-points, bands at 98 k-points): 15 s on 4 vCPUs (AMD EPYC).", "r²SCAN single point with band energies, 6 runs (8 atoms, 320 k-points): from 6 s (bands at 268 k-points) to 26 s (bands at 1,926 k-points) on 16 vCPUs, summing to 78 s.", "BoltzTraP2, band interpolation and Boltzmann transport, 4 runs (8 atoms, 6 bands): from 8 s (98 irreducible k-points) to 32 s (1,926 irreducible k-points) on 4 vCPUs (AMD EPYC), summing to 60 s.", "Together these used 26 vCPU-minutes."]}}